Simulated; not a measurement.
{"formula": "Y2Ir6B", "space_group": "Fm-3m", "property": "Bader charges", "method": {"name": "r²SCAN, with Bader's analysis of the density", "program": "our DFT code", "known_error": "In our tests on over 100 crystals, our DFT code's and VASP's mean charges of an element differed by 0.01 e in the median, and by about 0.3 e at most, in perchlorates, where our DFT code's match a calculation with all the electrons."}, "notes": ["A Bader charge is not an oxidation state: in a salt it's usually smaller, and in an alloy it also counts how the atoms share the space.", "Our own script averages the atoms' charges, and gives any maximum of the density on a bond between two like atoms of a non-metal or metalloid to those atoms.", "Electrons between the atoms, as in an electride, count as an atom's unless the density has a maximum there.", "The values leave out spin–orbit coupling."], "structure": {"cell": {"a": 8.203}, "sites": [["Y", "8c", 0.25, 0.25, 0.25], ["Ir", "24e", 0.2586, 0, 0], ["B", "4a", 0, 0, 0]], "relaxed_in": "r²SCAN", "starting_structure": "a calculated one from the Open Quantum Materials Database"}, "values": {"mean_charges_e": {"Y": 1.74, "Ir": -0.61, "B": 0.17}, "mean_basin_volumes_Å3": {"Y": 12.0, "Ir": 18.1, "B": 5.6}}, "ground_state": {"method": "r²SCAN", "program": "our DFT code", "energy_above_hull_meV_per_atom": 0, "magnetic_order": "none"}, "run_times": {"this_property": ["Our DFT code, r²SCAN single point with Bader charges (9 atoms, 9×9×9 k-mesh): 21 s on 4 vCPUs (AMD EPYC)."]}}